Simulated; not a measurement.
{"reaction": "SiF3(NHMe) → SiHF3 + HN=CH2", "what": "β-Hydride elimination from NHMe in trifluoro(methylamino)silane, in the gas", "ligands": {"NHMe": "methylamido"}, "about": "Each species is calculated as one uncharged molecule in vacuum, in its lowest form found, whatever its form in a real solid, liquid or vapour. Molecules are chosen to fill series, and some have never been made.", "series": ["β-Hydride elimination from X in SiF3X, in the gas", "β-Hydride elimination from NHMe in Si(NHMe)Z3, in the gas"], "method": {"program": "The DFT code, in Gaussian basis sets, with all electrons and scalar relativity (X2C).", "structures": "Shapes, conformers and spins were searched with the learned potential OrbMol-v2. The lowest few of each spin were then relaxed in PBE0-D3(BJ), which also gave the harmonic vibrations. That used x2c-TZVPPall on C and H, and the energies' basis on other atoms.", "energies": "Single points on those structures, each with a search for lower electronic states, in x2c-TZVPPall (quadruple zeta from K on) with added diffuse functions, and with no counterpoise correction. Open shells are unrestricted, and so is a singlet where that lowers it. Each species has the spin that is lowest in ωB97M-V, which is the main method. ωB97M(2) is a double hybrid.", "CCSD(T)": "On restricted Hartree–Fock orbitals, in x2c-TZVPPall, plus MP2's change on going to x2c-QZVPPall with added diffuse functions. Hf to Hg instead have cc-pwCVTZ-PP and cc-pwCVQZ-PP, with core potentials. The valence is correlated, with any shells just under it, and the rest is frozen. It isn't extrapolated to a complete basis.", "thermal_terms": "An ideal gas at 1 bar, of rigid rotors with PBE0-D3(BJ)'s unscaled harmonic vibrations. The entropy of modes under about 100 cm⁻¹ is damped by Grimme's formula. Only one conformer counts, so entropies and free energies of floppy molecules are rough. All the methods share these terms, and the spin–orbit shift.", "charges_and_bond_orders": "Intrinsic charges and spin populations come from the DFT code's own form of intrinsic atomic orbitals, and bond orders are Wiberg–Mayer indices in similar orbitals.", "spin_orbit_coupling": "Only degenerate radicals' first-order lowering is counted, from their PBE0 orbitals, or for a free atom from the DFT code's built-in PBE atom."}, "check_against_measurements": "This kind of step is unchecked, as the check had no such case. On 16 measured enthalpies of reductive elimination (of H2, CH4, SiH4 or a halogen, mostly from groups 13 and 14), ωB97M-V is off by a mean of 11 kJ/mol (3.7%), and passes the marks that were set beforehand.", "check_of_the_search": "Of 139 random reactions that were searched again, with 2.5 times the effort and other random starts, 0 of 263 species and 2 of 32 saddles came out over 4 kJ/mol lower. The largest fall in a barrier was 41 kJ/mol (13%). The reaction enthalpies moved by a mean of 0.1 kJ/mol (0.04%). That leaves out 1 whose repeat hadn't ended.", "products_less_reactants": {"enthalpy_at_298_K_kJ_per_mol": {"ωB97M-V": 184.3, "PBE0-D3(BJ)": 194.7, "r²SCAN-D4": 190.0, "ωB97M(2)": 181.4, "CCSD(T)": 177.4}, "agreement": "The 5 values agree on its sign. They span 17 kJ/mol, or 9% of ωB97M-V's.", "its_parts_kJ_per_mol": {"ωB97M-V electronic energy": 199.8, "spin–orbit shift": 0.0, "PBE0-D3(BJ) zero-point energy": -16.9, "heating to 298 K": 1.4}, "PBE0-D3(BJ)_entropy_at_298_K_J_per_mol_K": 150, "ωB97M-V_Gibbs_energy_at_1_bar_kJ_per_mol": {"298 K": 140, "500 K": 108, "700 K": 77}, "D3(BJ)_dispersion's_part_of_PBE0's_value_kJ_per_mol": 6.9}, "barrier": {"path": "One step, in the reactant's spin, in which a hydrogen moves from the ligand's β carbon to the centre, through a four-membered ring. No other mechanism was searched, and one may be faster.", "search": "It's the lowest found in 16 tries with the learned potential OrbMol-v2, refined in PBE0-D3(BJ). It was followed downhill to both sides in PBE0-D3(BJ) too.", "check_against_measurements": "This reaction counts as unchecked, as the check had too few cases like it. A check on 9 measured activation energies (of β-hydride elimination from alkyls of B, Al and Ga, and of the decay of SiH4, Si2H6 and GeH4) missed its marks, as only 5 gave a saddle in PBE0. With ωB97M-V added for such saddles, 9 of the same cases give one, and ωB97M-V is off by a mean of 10 kJ/mol (6.3%), and most on Si2H6, whose saddle lies under its products. Its changes between like molecules are 83% off, and too few are clear for a verdict.", "from_the_separate_reactants_to_the_saddle_without_tunnelling": {"enthalpy_at_298_K_kJ_per_mol": {"ωB97M-V": 338.5, "PBE0-D3(BJ)": 334.2, "r²SCAN-D4": 325.5, "ωB97M(2)": 344.7, "CCSD(T)": 348.7}, "agreement": "The 5 values agree on its sign. They span 23 kJ/mol, or 7% of ωB97M-V's.", "its_parts_kJ_per_mol": {"ωB97M-V electronic energy": 353.2, "spin–orbit shift": 0.0, "PBE0-D3(BJ) zero-point energy": -12.4, "heating to 298 K": -2.3}, "PBE0-D3(BJ)_entropy_at_298_K_J_per_mol_K": -10, "ωB97M-V_Gibbs_energy_at_1_bar_kJ_per_mol": {"298 K": 342, "500 K": 343, "700 K": 344}, "D3(BJ)_dispersion's_part_of_PBE0's_value_kJ_per_mol": -1.2}, "saddle_in_PBE0-D3(BJ)": {"imaginary_wavenumber_cm⁻¹": 806, "breaking": [{"bond": "C–H", "length_Å": 1.88, "order": 0.23}, {"bond": "Si–N", "length_Å": 1.828, "order": 0.57}], "forming": [{"bond": "Si–H", "length_Å": 1.642, "order": 0.51}], "moving_hydrogen's_intrinsic_charge_e": -0.25, "centre's_intrinsic_charge_e": 1.82, "atoms_Å": "Si 0.000 0.000 0.000; F 0.363 -0.075 -1.555; F -0.559 1.309 0.734; F 1.522 0.174 0.522; C -1.448 -1.885 0.611; N -0.255 -1.508 1.001; H -2.221 -2.162 1.331; H -1.565 -0.302 -0.397; H -1.621 -2.186 -0.410; H -0.045 -1.513 1.989"}}, "rates": {"method": "Transition-state theory for this one path, with no tunnelling or recrossing. It's capped where the step or its reverse would outrun the collisions of hard spheres 5 Å across. It's the forward rate alone, in the high-pressure limit, so a small molecule at a reactor's pressure can be far slower, and a surface far faster. The rates aren't checked against measurements, and an error of 10 kJ/mol changes one 8-fold at 300 °C. The methods share their entropies, whose error can be tenfold too, and isn't in the spread.", "200 °C": {"log10_of_the_rate_per_s": {"ωB97M-V": -24.8, "PBE0-D3(BJ)": -24.4, "r²SCAN-D4": -23.4, "ωB97M(2)": -25.5, "CCSD(T)": -26.0}, "spread_across_methods_in_powers_of_ten": 2.6, "in_ωB97M-V": {"set_by": "the saddle", "ΔH_kJ_per_mol": 338, "log10_of_the_prefactor_of_exp(−ΔH/RT)_per_s": 12.4}}, "300 °C": {"log10_of_the_rate_per_s": {"ωB97M-V": -18.2, "PBE0-D3(BJ)": -17.8, "r²SCAN-D4": -17.0, "ωB97M(2)": -18.8, "CCSD(T)": -19.2}, "spread_across_methods_in_powers_of_ten": 2.1, "in_ωB97M-V": {"set_by": "the saddle", "ΔH_kJ_per_mol": 337, "log10_of_the_prefactor_of_exp(−ΔH/RT)_per_s": 12.5}}, "400 °C": {"log10_of_the_rate_per_s": {"ωB97M-V": -13.6, "PBE0-D3(BJ)": -13.2, "r²SCAN-D4": -12.6, "ωB97M(2)": -14.0, "CCSD(T)": -14.3}, "spread_across_methods_in_powers_of_ten": 1.8, "in_ωB97M-V": {"set_by": "the saddle", "ΔH_kJ_per_mol": 337, "log10_of_the_prefactor_of_exp(−ΔH/RT)_per_s": 12.6}}}, "species": [{"species": "SiF3(NHMe)", "name": "trifluoro(methylamino)silane", "formula": "CH4F3NSi", "spin": "singlet", "starts_relaxed": {"by the learned potential": 16, "by DFT, until clearly higher": 1}, "in_PBE0-D3(BJ)": {"bonds_to_the_centre": [{"ligand": "F", "count": 3, "distances_Å": {"Si–F": 1.577}, "bond_order": 0.68, "relaxed_force_constant_N_per_m": 572, "ligand's_intrinsic_charge_e": -0.55}, {"ligand": "NHMe", "count": 1, "distances_Å": {"Si–N": 1.669}, "bond_order": 0.91, "relaxed_force_constant_N_per_m": 525, "ligand's_intrinsic_charge_e": -0.34}], "angles_degrees": {"F–Si–F": [105, 107, 110], "F–Si–N": [109, 111, 115]}, "centre's_charge_e": {"intrinsic": 2.0, "Bader": 3.29}, "dipole_moment_D": 2.97, "highest_filled_level_eV": -7.83, "orbital_gap_eV": 7.42, "zero_point_energy_kJ_per_mol": 169.1, "entropy_at_298_K_J_per_mol_K": 355, "strongest_harmonic_infrared_bands_[cm⁻¹,km/mol]": [[387, 97], [926, 183], [957, 203], [986, 188], [1171, 124]], "atoms_Å": "Si 0.000 0.000 0.000; F -0.006 0.001 -1.577; F -0.701 1.357 0.401; F 1.480 0.078 0.532; C -2.004 -1.914 0.190; N -0.718 -1.382 0.600; H -2.796 -1.694 0.911; H -2.296 -1.478 -0.766; H -1.952 -2.995 0.048; H -0.326 -1.806 1.423"}}, {"species": "SiHF3", "name": "trifluorosilane", "formula": "HF3Si", "spin": "singlet", "starts_relaxed": {"by the learned potential": 16, "by DFT, until clearly higher": 3}, "in_PBE0-D3(BJ)": {"bonds_to_the_centre": [{"ligand": "H", "count": 1, "distances_Å": {"Si–H": 1.46}, "bond_order": 0.88, "relaxed_force_constant_N_per_m": 318, "ligand's_intrinsic_charge_e": -0.18}, {"ligand": "F", "count": 3, "distances_Å": {"Si–F": 1.573}, "bond_order": 0.69, "relaxed_force_constant_N_per_m": 591, "ligand's_intrinsic_charge_e": -0.55}], "angles_degrees": {"F–Si–F": [108], "F–Si–H": [111]}, "centre's_charge_e": {"intrinsic": 1.83, "Bader": 3.2}, "dipole_moment_D": 1.34, "highest_filled_level_eV": -11.26, "orbital_gap_eV": 11.25, "zero_point_energy_kJ_per_mol": 47.0, "entropy_at_298_K_J_per_mol_K": 278, "strongest_harmonic_infrared_bands_[cm⁻¹,km/mol]": [[414, 66], [828, 40], [849, 79], [992, 492], [2356, 57]], "atoms_Å": "Si 0.000 0.000 0.000; H 1.068 -0.788 -0.609; F 0.428 1.508 0.130; F -0.339 -0.542 1.437; F -1.306 -0.068 -0.873"}}, {"species": "HN=CH2", "name": "methanimine", "formula": "CH3N", "smiles": "C=N", "spin": "singlet"}], "run_times": ["search over shapes, conformers and spins, with the learned potential OrbMol-v2, 3 runs (5 to 10 atoms): 10 to 16 s each on 4 vCPUs (AMD EPYC).", "PBE0-D3(BJ) relaxations and vibrations, in the DFT code, 3 runs (5 to 10 atoms): 31 to 65 s each on 4 vCPUs (AMD EPYC).", "single points in four functionals, with PBE0's charges and bond orders, in the DFT code, 4 runs (5 to 10 atoms): 15 to 70 s each on 4 vCPUs (AMD EPYC).", "CCSD(T) in a triple-zeta basis, and MP2 in a quadruple-zeta one, in the DFT code, 2 runs (10 atoms): 58 to 60 s each on 8 vCPUs (AMD EPYC).", "CCSD(T) in a triple-zeta basis, and MP2 in a quadruple-zeta one, in the DFT code, 2 runs (5 atoms): 9 to 10 s each on 4 vCPUs (AMD EPYC).", "search for the saddle point, with the learned potential OrbMol-v2 (10 atoms): 98 s on 4 vCPUs (AMD EPYC).", "PBE0-D3(BJ) saddle search and vibrations, in the DFT code (10 atoms): 188 s on 4 vCPUs (AMD EPYC)."]}